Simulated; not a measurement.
{"formula": "Zr2N2Se", "space_group": "P6_3/mmc", "property": "point defect", "of": {"defect": "C on N's site"}, "method": {"name": "r²SCAN supercell at one k-point, searched from several starting structures in PBEsol, corrected for its size, and set against HSE06's band edges", "program": "VASP 6.6.1, with our DFT code for the band edges and the permittivity, and pydefect 0.10.1 for the correction", "known_error": "Twenty-four acceptors' levels were 0.26 eV from measured ones on average, and mostly too deep; formation energies were 0.5 eV off for Schottky and Frenkel pairs, nearly all in halides, and a like calculation of neutral oxygen vacancies was 0.8 eV off."}, "notes": ["Charges from +3 to −1 were calculated, in a supercell of 70 atoms whose images lie 9.7 Å apart. There, at one mean-value k-point, away from Γ, VASP relaxed 14 defect structures with PBEsol, and then, with r²SCAN, the best at each charge that the defect held. A relaxation stops, often at its first step in the second functional, once it is predicted to gain under 4 meV more in the first or 8 meV in the second, and that gain is counted. One that runs out of steps may have up to 50 meV left. The size correction (after Kumagai and Oba) uses a static permittivity of 21 to 28 by axis.", "N₂ is taken as no richer than at 1000 K and 1 bar, and all else is at 0 K."], "caution": "Some of these results are doubtful; see the notes after them.", "values": {"host_band_gap_eV": 1.16, "stable_charges": null, "transition_levels": [{"charges": "+3/+2", "above_valence_band_eV": 0.06, "below_conduction_band_eV": 1.1}, {"charges": "+2/+1", "above_valence_band_eV": null, "below_conduction_band_eV": null}, {"charges": "+1/0", "above_valence_band_eV": null, "below_conduction_band_eV": null}, {"charges": "0/-1", "above_valence_band_eV": 0.27, "below_conduction_band_eV": 0.88}], "formation_energy_with_fermi_level_at_valence_band_top_eV": {"+3": 1.57, "+2": 1.63, "+1": null, "0": 1.88, "-1": 2.15}, "formation_energy_with_fermi_level_in_mid_gap_eV": 1.57, "growth_for_these_energies": {"favours_the_defect": "most", "chemical_potentials_from_elements_at_0_K_eV": {"C": 0.0, "N": -1.95}, "in_equilibrium_with": ["elemental C", "solid Zr₂CSe (structure by analogy)"]}, "unpaired_electrons": {"+3": 0, "+2": 1, "+1": 0, "0": 1, "-1": 0}}, "structure": {"cell": {"a": 3.653, "c": 13.259}, "sites": [["Zr", "4f", "1/3", "2/3", 0.0982], ["N", "4f", "1/3", "2/3", 0.5658], ["Se", "2b", 0, 0, 0.25]], "relaxed_in": "r²SCAN", "starting_structure": "a calculated one from the Materials Project"}, "ground_state": {"method": "r²SCAN", "program": "our DFT code", "energy_above_hull_meV_per_atom": 0, "magnetic_order": "none"}, "notes_on_the_results": {"notes": ["Aligned by the mean electrostatic potential, HSE06's valence-band top lies 0.34 eV below r²SCAN's, and its conduction-band bottom 0.15 eV above r²SCAN's, whose gap is 0.67 eV with the supercell's settings. Unless it is said below, a deep level stays put while those edges move, so its depth changes by that edge's shift.", "At a charge of −1, it has 4 Zr at 2.16 Å, where N had 4 Zr at 2.16 Å. At a charge of 0, with one unpaired electron, it has 4 Zr at 2.19 to 2.22 Å, where N had 4 Zr at 2.16 Å. At a charge of +2, with one unpaired electron and 56% of the atoms' spin on one C and one N, it has 1 N at 1.42 Å and 2 Zr at 2.17 to 2.22 Å, where N had 4 Zr at 2.16 Å (of which 2 Zr are now 2.50 to 2.53 Å away), and lies 0.6 Å off the site. At a charge of +3, it has 1 N at 1.32 Å and 2 Zr at 2.22 Å, where N had 4 Zr at 2.16 Å (of which 2 Zr are now 2.61 to 2.64 Å away), and lies 0.7 Å off the site, and one N atom has moved 0.7 Å towards the defect's site.", "The following capture's numbers are only for information, and aren't settled, since its level may in truth be shallow. At a charge of 0 the defect can capture an electron from the conduction-band bottom, which frees 0.88 eV. The atoms then move, by 1.0 amu^½ Å in mass-weighted distance, and give 0.27 eV to phonons, so the emission peaks at 0.61 eV. Of that relaxation, 0.10 eV is the correction for the cell's size, mostly for the ions' polarisation beyond it. The motion and its forces are only those within the cell. By the forces that set off that motion, the phonons' mean energy is 49 meV, and so the Huang–Rhys factor is 5.5. That makes the band 0.27 eV wide at half its height in the cold, and 0.32 eV at 300 K. The two states' parabolas cross 0.34 eV up, which is the classical barrier to capture without light. Any error in HSE06's gap passes into these energies.", "That near the valence-band top, and at so high a charge, (+3/+2) may not lie in the gap at all, given the error of the correction for the cell's size.", "The closed shell at a charge of +1 came out unstable beside a stable open one, from whose structure it wasn't started. So a lower form or spin of it may have been missed, and its energy and levels aren't settled.", "These numbers aren't settled, and are only for information. The charges that came out stable are +3, +2, 0 and −1. With the Fermi level at the valence-band top, the formation energy came out at 2.09 eV at a charge of +1. Counted from the valence-band top, the runs put the level (+2/0) at 0.12 eV.", "The level (+3/+2) lies inside r²SCAN's own valence band, and would leave the gap if it moved with that edge to HSE06's. The depth of the level (0/−1) is nearly all the valence-band top's move to HSE06's and the size correction, so it may in truth be shallow. Its structure at a charge of +1 isn't described here, and may differ by bonds that are broken or made. Only the nearest neighbours are listed, so longer bonds may be left out.", "The remaining notes are on the crystal's structure and ground state.", "Learned potentials relaxed some other structures of this formula and put them higher, and DFT didn't calculate them, so one may still be lower.", "At its size, the gap in r²SCAN is typically 20 to 40% too narrow, by our tests, and can be under half the real one."]}, "run_times": {"this_property": ["Our DFT code, r²SCAN single point (10 atoms, 98 k-points): 6 s on 4 vCPUs (Intel Xeon Platinum 8488C).", "Our DFT code, HSE06 single point with band energies (10 atoms, 128 k-points, bands at 1 k-point): 42 s on 16 vCPUs (Intel Xeon).", "Our DFT code, r²SCAN single point with band energies (10 atoms, 192 k-points, bands at 4 k-points): 6 s on 4 vCPUs (Intel Xeon).", "Our DFT code, r²SCAN DFPT Γ-point phonons, permittivity and Born charges with their ground state (10 atoms, 128 k-points, further k-points of its own for the field's response): 19 s on 16 vCPUs (AMD EPYC).", "pydefect, finite-size charge corrections, 18 runs: 2 to 3 s each on 4 vCPUs (AMD EPYC), summing to 43 s.", "Its runs, timed or not, include those on the perfect crystal, and any on an element, but not those behind its hull of competing phases."]}}